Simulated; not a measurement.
{"formula": "PbZrO3", "space_group": "Pbam", "property": "barrier to an ion's migration", "of": {"ion": "Pb", "charge": 2, "mechanism": "vacancy", "path": "the easiest"}, "method": {"name": "HSE06 in a supercell, on paths from nudged elastic bands in the learned potential PET-MAD", "program": "The DFT code, with UPET 0.3.1 and ASE 3.30 for the paths"}, "notes": ["The barrier is the least energy, above the lowest form of one isolated vacancy, at which the hops that were found join into an endless path. The energy to make the vacancy, its binding to other defects, and zero-point motion are left out.", "The potential's own values and the size corrections come from structures that the learned potential PET-MAD relaxed and DFT didn't. The potential was trained on r²SCAN, and has no notion of charge.", "Each energy has its own size correction, for the strain between the defect and its periodic copies, which the potential finds in a cell of 320 atoms. By a sum over point charges, the charge's interaction with its copies makes the barrier too high by about 1.1 eV divided by the static permittivity, which wasn't calculated.", "HSE06 samples the supercell's whole zone with one special k-point.", "An element's sites are numbered in the order in which the structure lists them.", "Fixed settings of the search for hops, unless a run says otherwise: BFGS relaxes the defect's forms to 0.015 eV/Å or for 150 steps, whichever comes first. A band starts with 5 to 9 images between its ends, and has springs of 1 eV/Å² and the improved tangent. FIRE moves it to 0.3 eV/Å or for 25 steps, and then, with its top image climbing and looser limits for the others, to 0.04 eV/Å or for 80 steps. A band that passes a resting place is split there. A top image that hasn't settled is then moved on its own, by BFGS. A hop is given up if its ends relax to other places, if over 0.12 eV/Å is left on its top image, or if an atom jumps over 2.2 Å between images. In a larger cell BFGS relaxes each form and saddle to 0.01 eV/Å or for 110 steps, with a saddle kept from moving along its band. Any band still running 120 minutes into the search is stopped, and so is any relaxation at 180 minutes.", "Fixed settings of DFT's correction of a hop: it takes up to 10 quasi-Newton steps, which start from the potential's force constants and move no atom over 0.2 Å. They end once the next is predicted to change the energy by under 0.02 eV, or 0.06 after the last that is allowed, and that change is added. A saddle whose first forces reach 0.15 eV/Å (rms) is also tested by a step off it, if any step is left. HSE06 takes its own such steps after the semilocal functional's, from that one's geometry and force constants wherever it has settled the cell.", "The values leave out spin–orbit coupling.", "The remaining notes are on the crystal's structure and ground state.", "The gap in r²SCAN is typically 20 to 30% too narrow, by our tests.", "With spin–orbit coupling a gap in r²SCAN is usually too narrow, so it needn't be nearer the real one than the gap without."], "caution": "Some of these results are doubtful; see the notes after them.", "values": {"barrier_eV": 2.77, "path_crosses_the_crystal": "along c", "hops_calculated_in_DFT": [{"between": "Pb2 and Pb1", "length_Å": 4.11, "direction": "along c", "saddle_above_the_lowest_form_eV": 2.77}, {"between": "Pb1 and Pb1", "length_Å": 4.1, "direction": "along ⟨210⟩", "saddle_above_the_lowest_form_eV": 2.88}, {"between": "Pb2 and Pb2", "length_Å": 4.19, "direction": "along ⟨210⟩", "saddle_above_the_lowest_form_eV": 2.9}], "energy_above_the_lowest_form_eV": {"Pb2": 0.0, "Pb1": 0.01}, "neighbours_of_the_moving_ion": {"at_the_limiting_saddle": "4 O at 2.29 to 2.41 Å and 4 Zr at 3.11 to 3.18 Å", "nearest_other_atom_there": "O at 3.28 Å", "nearest_O_there_had_they_not_moved": "1.78 to 2.33 Å", "nearest_O_when_it_is_on_its_lattice_site": "4 at 2.41 to 2.69 Å"}, "size_correction_in_the_barrier_eV": 0.01, "by_the_learned_potential_alone": {"barrier_eV": 2.85, "energies_along_the_limiting_hop_without_size_correction_eV": [0.0, 0.24, 0.76, 1.91, 2.84, 1.95, 0.84, 0.29, 0.09], "limiting_hop_bows_by_Å": 0.3}}, "structure": {"cell": {"a": 5.917, "b": 11.825, "c": 8.221}, "sites": [["Pb", "4g", 0.2027, 0.1302, 0], ["Pb", "4h", 0.1936, 0.1243, 0.5], ["Zr", "8i", 0.2397, 0.3762, 0.2504], ["O", "4e", 0, 0, 0.2964], ["O", "4f", 0, 0.5, 0.269], ["O", "4g", 0.1987, 0.9031, 0], ["O", "4h", 0.2233, 0.8444, 0.5], ["O", "8i", 0.0328, 0.2383, 0.2205]], "relaxed_in": "r²SCAN", "starting_structure": "a measured one from the Crystallography Open Database"}, "ground_state": {"method": "r²SCAN", "program": "dft", "energy_above_hull_meV_per_atom": 34, "magnetic_order": "none"}, "notes_on_the_results": {"notes": ["The supercell has 80 atoms and repeats every 10.1 Å, with the crystal's lattice held. The vacancy is made by removing Pb²⁺, against a uniform background charge, so no polaron goes with it. The lattice is r²SCAN's, and HSE06's own could give another barrier. The potential has no notion of charge, so its own energies may be those of another charge.", "As the potential relaxes it, without DFT, the vacancy is lowest at Pb2. It is 0.04 eV higher at Pb1.", "For comparison, r²SCAN by the DFT code puts the limiting saddle 2.86 eV above the same form of the vacancy, with the same correction for the cell's size, where HSE06 has 2.77.", "On the vacancy as r²SCAN had relaxed it, HSE06 found forces of 0.07 eV/Å (rms), and took 1 step, which moved atoms by up to 0.05 Å. On the saddle as r²SCAN had relaxed it, HSE06 found forces of 0.08 eV/Å (rms), and took 1 step, which moved atoms by up to 0.08 Å.", "HSE06's barrier was sought only for the easiest path. In the semilocal functional, the easiest path takes 2.86 eV, and joining hops into one network in all three directions takes 3.02 eV, by a calculation that rests partly on structures which only the potential relaxed.", "In the supercell the potential has 2.84 eV for the saddle that limits its own easiest path, and on the same structures, with no atom moved, a second potential, PET-OMat, has 2.67 eV.", "The search follows a limited number of forms and hops, and can miss a lower path. Of 14 candidate hops, 7 were followed to a saddle.", "The remaining notes are on the crystal's structure and ground state.", "The ground state's band edges weren't searched for again with spin–orbit coupling, so its gap with that may be too wide."]}, "run_times": {"this_property": ["HSE06 single point, 11 runs: from 14 s (40 atoms, 4 k-points) to 65 s (79 atoms, 1 k-point, charged cell) on 16 vCPUs (AMD EPYC), summing to 9.7 min.", "r²SCAN single point, 15 runs: from 7 s (40 atoms, 4 k-points) to 32 s (79 atoms, 1 k-point, charged cell) on 4 vCPUs (AMD EPYC), summing to 6.3 min.", "The learned potential PET-MAD, relaxations and nudged elastic bands for a vacancy's hops (79 atoms, at least 7 paths, minima and saddles relaxed again with 319 atoms): 8.2 min on 16 vCPUs (Intel Xeon).", "The learned potential PET-MAD, finite-difference Hessian to precondition DFT's steps, 5 runs (79 atoms): 62 to 68 s each on 4 vCPUs, summing to 5.4 min.", "Together these used 5.6 vCPU-hours."]}}